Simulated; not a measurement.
{"formula": "Tl2MgMnBr6", "space_group": "P2_1/c", "property": "Bader charges", "method": {"name": "r²SCAN+U+rVV10 (U = 1.7 eV on Mn), with Bader's analysis of the density", "program": "our DFT code", "known_error": "In our tests on over 100 crystals, our DFT code's and VASP's mean charges of an element differed by 0.01 e in the median, and by about 0.3 e at most, in perchlorates, where our DFT code's match a calculation with all the electrons."}, "notes": ["A Bader charge is not an oxidation state: in a salt it's usually smaller, and in an alloy it also counts how the atoms share the space.", "Our own script averages the atoms' charges, and gives any maximum of the density on a bond between two like atoms of a non-metal or metalloid to those atoms.", "The values leave out spin–orbit coupling.", "The remaining notes are on the crystal's structure and ground state.", "In our tests on five chlorides and bromides, the gap in r²SCAN with a U was up to 1.5 eV too narrow.", "r²SCAN+U+rVV10 can choose the wrong magnetic order, or give one to a crystal that really has none."], "values": {"mean_charges_e": {"Tl": 0.72, "Mg": 1.72, "Mn": 1.38, "Br": -0.75}, "mean_basin_volumes_Å3": {"Tl": 30.7, "Mg": 6.0, "Mn": 12.2, "Br": 34.5}}, "structure": {"cell": {"a": 7.277, "b": 7.467, "c": 12.81, "beta": 124.58}, "sites": [["Tl", "4e", 0.2673, 0.0615, 0.75], ["Mg", "2a", 0, 0, 0], ["Mn", "2d", 0.5, 0, 0.5], ["Br", "4e", 0.1813, 0.001, 0.2492], ["Br", "4e", 0.233, 0.7036, 0.0324], ["Br", "4e", 0.3304, 0.2021, 0.0327]], "relaxed_in": "r²SCAN+U+rVV10 (U = 1.7 eV on Mn)", "starting_structure": "a calculated one from the Alexandria database"}, "ground_state": {"method": "r²SCAN+U+rVV10", "program": "our DFT code", "energy_above_hull_meV_per_atom": 35, "magnetic_order": "antiferromagnetic"}, "run_times": {"this_property": ["Our DFT code, r²SCAN+U+rVV10 single point with Bader charges (20 atoms, 72 k-points, spin-polarised): 84 s on 16 vCPUs (Intel Xeon)."]}}